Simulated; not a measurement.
{"series": "Ions by the loss of H from IrH₃₋ₙFₙ, in the gas", "what_changes": "the number of H ligands that F replaces, n", "about": "These values are gathered from the members' own records, and the series may have further members that aren't given here. A pair of members is compared in the methods that have both. The methods disagree on it if two put it in opposite orders, each by more than any stated margin, and it's otherwise too close to tell if one is within that margin. Signs are counted likewise. A percentage is null where the mean size is within the margin. Agreement between methods doesn't show that they're right.", "quantities": [{"quantity": "the threshold at 0 K of dissociative attachment, with the electron on what is lost, in eV", "methods_and_checks": ["A threshold is the least energy that an electron has to bring for the parts at rest, with no barrier or resonance calculated, and a negative one means that the step gives out energy. Single points in PySCF, in a triple-zeta basis with diffuse functions (quadruple zeta for CCSD(T)), on ωB97X-D3(BJ) structures, with a shared spin–orbit shift and, unless the value is vertical, zero-point energy. A member may never have been made. Each ion has the lowest form that any start reached. Other isomers weren't searched for, and may lie lower. Thresholds of attachment aren't checked against measurements."], "members": [{"member": "e⁻ + IrH3 → IrH2 + H⁻", "ωB97M-V": 2.34, "PBE0-D3(BJ)": 2.49, "r²SCAN-D4": 2.52, "B2GP-PLYP-D3(BJ)": 2.62, "CCSD(T)": 2.5}, {"member": "e⁻ + IrH2F → IrHF + H⁻", "note": "The quartet of IrHF lies too close to its doublet to be sure of its spin.", "ωB97M-V": 2.33, "PBE0-D3(BJ)": 2.5, "r²SCAN-D4": 2.55, "B2GP-PLYP-D3(BJ)": 2.61, "CCSD(T)": 2.48}, {"member": "e⁻ + IrHF2 → IrF2 + H⁻", "ωB97M-V": 1.86, "PBE0-D3(BJ)": 2.14, "r²SCAN-D4": 2.48, "B2GP-PLYP-D3(BJ)": 2.21, "CCSD(T)": 2.1}], "agreement": {"margin": 0.05, "all methods": {"on_each_member's_sign": {"agree": 3, "disagree": 0}, "on_each_pair's_order": {"agree": 1, "disagree": 0, "too_close_to_tell": 2}}, "PBE0-D3(BJ) against ωB97M-V": {"on_each_member's_sign": {"agree": 3, "disagree": 0}, "on_each_pair's_order": {"agree": 2, "disagree": 0, "too_close_to_tell": 1}, "mean_difference": 0.2, "mean_absolute_difference_as_percent_of_the_mean_size": 9.2, "mean_absolute_difference_in_changes_between_members_as_percent_of_their_mean_size": 27.1}, "r²SCAN-D4 against ωB97M-V": {"on_each_member's_sign": {"agree": 3, "disagree": 0}, "on_each_pair's_order": {"agree": 1, "disagree": 0, "too_close_to_tell": 2}, "mean_difference": 0.34, "mean_absolute_difference_as_percent_of_the_mean_size": 15.6, "mean_absolute_difference_in_changes_between_members_as_percent_of_their_mean_size": 91.7}, "B2GP-PLYP-D3(BJ) against ωB97M-V": {"on_each_member's_sign": {"agree": 3, "disagree": 0}, "on_each_pair's_order": {"agree": 2, "disagree": 0, "too_close_to_tell": 1}, "mean_difference": 0.303, "mean_absolute_difference_as_percent_of_the_mean_size": 13.9, "mean_absolute_difference_in_changes_between_members_as_percent_of_their_mean_size": 14.6}, "CCSD(T) against ωB97M-V": {"on_each_member's_sign": {"agree": 3, "disagree": 0}, "on_each_pair's_order": {"agree": 2, "disagree": 0, "too_close_to_tell": 1}, "mean_difference": 0.183, "mean_absolute_difference_as_percent_of_the_mean_size": 8.4, "mean_absolute_difference_in_changes_between_members_as_percent_of_their_mean_size": 18.8}}}, {"quantity": "the threshold at 0 K of dissociative ionisation, in eV", "methods_and_checks": ["A threshold is the least energy that an electron has to bring for the parts at rest, with no barrier or resonance calculated, and a negative one means that the step gives out energy. Single points in PySCF, in a triple-zeta basis with diffuse functions (quadruple zeta for CCSD(T)), on ωB97X-D3(BJ) structures, with a shared spin–orbit shift and, unless the value is vertical, zero-point energy. A member may never have been made. Each ion has the lowest form that any start reached. Other isomers weren't searched for, and may lie lower. The check that follows covers only the members that are marked as within it. On 16 measured thresholds of dissociative ionisation (of halomethanes, three hydrides and three carbonyls), ωB97M-V is off by a mean of 0.25 eV (2.1%), which passes the limit of 3% that was set beforehand, as do its trends."], "members": [{"member": "e⁻ + IrH3 → IrH2⁺ + H + 2 e⁻", "ωB97M-V": 11.84, "PBE0-D3(BJ)": 11.84, "r²SCAN-D4": 12.0, "B2GP-PLYP-D3(BJ)": 11.93, "CCSD(T)": 12.0}, {"member": "e⁻ + IrH2F → IrHF⁺ + H + 2 e⁻", "ωB97M-V": 12.48, "PBE0-D3(BJ)": 12.42, "r²SCAN-D4": 12.53, "B2GP-PLYP-D3(BJ)": 12.53, "CCSD(T)": 12.6}, {"member": "e⁻ + IrHF2 → IrF2⁺ + H + 2 e⁻", "ωB97M-V": 13.32, "PBE0-D3(BJ)": 13.18, "r²SCAN-D4": 13.26, "B2GP-PLYP-D3(BJ)": 13.28, "CCSD(T)": 13.35}], "agreement": {"margin": 0.05, "all methods": {"on_each_member's_sign": {"agree": 3, "disagree": 0}, "on_each_pair's_order": {"agree": 3, "disagree": 0}}, "PBE0-D3(BJ) against ωB97M-V": {"on_each_member's_sign": {"agree": 3, "disagree": 0}, "on_each_pair's_order": {"agree": 3, "disagree": 0}, "mean_difference": -0.0667, "mean_absolute_difference_as_percent_of_the_mean_size": 0.5, "mean_absolute_difference_in_changes_between_members_as_percent_of_their_mean_size": 9.5}, "r²SCAN-D4 against ωB97M-V": {"on_each_member's_sign": {"agree": 3, "disagree": 0}, "on_each_pair's_order": {"agree": 3, "disagree": 0}, "mean_difference": 0.05, "mean_absolute_difference_as_percent_of_the_mean_size": 0.7, "mean_absolute_difference_in_changes_between_members_as_percent_of_their_mean_size": 14.9}, "B2GP-PLYP-D3(BJ) against ωB97M-V": {"on_each_member's_sign": {"agree": 3, "disagree": 0}, "on_each_pair's_order": {"agree": 3, "disagree": 0}, "mean_difference": 0.0333, "mean_absolute_difference_as_percent_of_the_mean_size": 0.5, "mean_absolute_difference_in_changes_between_members_as_percent_of_their_mean_size": 8.8}, "CCSD(T) against ωB97M-V": {"on_each_member's_sign": {"agree": 3, "disagree": 0}, "on_each_pair's_order": {"agree": 3, "disagree": 0}, "mean_difference": 0.103, "mean_absolute_difference_as_percent_of_the_mean_size": 0.8, "mean_absolute_difference_in_changes_between_members_as_percent_of_their_mean_size": 8.8}}}, {"quantity": "the threshold at 0 K of dissociative attachment, with the electron on what remains, in eV", "methods_and_checks": ["A threshold is the least energy that an electron has to bring for the parts at rest, with no barrier or resonance calculated, and a negative one means that the step gives out energy. Single points in PySCF, in a triple-zeta basis with diffuse functions (quadruple zeta for CCSD(T)), on ωB97X-D3(BJ) structures, with a shared spin–orbit shift and, unless the value is vertical, zero-point energy. A member may never have been made. Each ion has the lowest form that any start reached. Other isomers weren't searched for, and may lie lower. Thresholds of attachment aren't checked against measurements."], "members": [{"member": "e⁻ + IrH3 → IrH2⁻ + H", "note": "The methods disagree on the spin of IrH2⁻: the triplet is lower in ωB97M-V, by up to 0.03 eV. The relaxed IrH2⁻ is taken as the singlet in every method.", "ωB97M-V": 2.37, "PBE0-D3(BJ)": 2.25, "r²SCAN-D4": 2.29, "B2GP-PLYP-D3(BJ)": 2.11, "CCSD(T)": 2.15}, {"member": "e⁻ + IrH2F → IrHF⁻ + H", "ωB97M-V": 0.52, "PBE0-D3(BJ)": 0.57, "r²SCAN-D4": 0.63, "B2GP-PLYP-D3(BJ)": 0.49, "CCSD(T)": 0.56}, {"member": "e⁻ + IrHF2 → IrF2⁻ + H", "ωB97M-V": 0.12, "PBE0-D3(BJ)": 0.17, "r²SCAN-D4": 0.35, "B2GP-PLYP-D3(BJ)": 0.0, "CCSD(T)": 0.04}], "agreement": {"margin": 0.05, "all methods": {"on_each_member's_sign": {"agree": 2, "disagree": 0, "too_close_to_tell": 1}, "on_each_pair's_order": {"agree": 3, "disagree": 0}}, "PBE0-D3(BJ) against ωB97M-V": {"on_each_member's_sign": {"agree": 3, "disagree": 0}, "on_each_pair's_order": {"agree": 3, "disagree": 0}, "mean_difference": -0.00667, "mean_absolute_difference_as_percent_of_the_mean_size": 7.3, "mean_absolute_difference_in_changes_between_members_as_percent_of_their_mean_size": 7.6}, "r²SCAN-D4 against ωB97M-V": {"on_each_member's_sign": {"agree": 3, "disagree": 0}, "on_each_pair's_order": {"agree": 3, "disagree": 0}, "mean_difference": 0.0867, "mean_absolute_difference_as_percent_of_the_mean_size": 14.0, "mean_absolute_difference_in_changes_between_members_as_percent_of_their_mean_size": 13.8}, "B2GP-PLYP-D3(BJ) against ωB97M-V": {"on_each_member's_sign": {"agree": 2, "disagree": 0, "too_close_to_tell": 1}, "on_each_pair's_order": {"agree": 3, "disagree": 0}, "mean_difference": -0.137, "mean_absolute_difference_as_percent_of_the_mean_size": 13.6, "mean_absolute_difference_in_changes_between_members_as_percent_of_their_mean_size": 10.2}, "CCSD(T) against ωB97M-V": {"on_each_member's_sign": {"agree": 2, "disagree": 0, "too_close_to_tell": 1}, "on_each_pair's_order": {"agree": 3, "disagree": 0}, "mean_difference": -0.0867, "mean_absolute_difference_as_percent_of_the_mean_size": 11.3, "mean_absolute_difference_in_changes_between_members_as_percent_of_their_mean_size": 11.6}}}]}